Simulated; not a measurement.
{"formula": "BeIn2S4", "space_group": "I-42m", "property": "lattice thermal conductivity", "of": {"temperature_K": 300}, "method": {"name": "the phonons' Boltzmann equation with three-phonon, four-phonon and isotope scattering, and wave-like tunnelling between branches, on forces from r²SCAN", "program": "The DFT code, phono3py 4.13 and FourPhonon 1.3, with our own scripts for the force constants", "known_error": "In our test of r²SCAN near 300 K on 44 crystals that are bonded in three dimensions, it lay typically 13% above single crystals' measured values and 50% above polycrystals', and one in ten was off by a factor of 2."}, "notes": ["The conductivity is a mean over directions, for the perfect lattice as it is at 0 K, whether or not that survives to this temperature.", "The force constants were fitted to the forces in 148 randomly displaced supercells, with Born charges found by perturbation theory with r²SCAN.", "The strongest bonds set the cubic forces' share, which says little of a loosely held atom.", "The carriers' medians are weighted by the heat that each mode carries, and that of the free path needn't be the product of the other two. These medians follow whichever modes still carry the heat, so more scattering can raise them.", "Branches are counted from the lowest at each wavevector.", "The phonons' mesh has 1,694 wavevectors, and a listed mode's share of the heat is that of all its equivalent wavevectors together. The modes nearest Γ also stand for the longer waves that the mesh misses, so their shares, and those of the lowest frequencies, depend on the mesh.", "Tunnelling between branches is in the conductivity, and is left out of the shares of the heat and of the medians.", "The grains' walls are taken to scatter every phonon. The values by axis within one grain include tunnelling.", "The crystal is taken as perfectly ordered, and any mixing of its elements on one kind of site, as in a solid solution, would usually lower the conductivity, and greatly if their masses differ widely.", "Wavevectors q are in the reciprocal axes of the conventional cell.", "The remaining notes are on the crystal's structure and ground state.", "The gap in r²SCAN is typically 20 to 30% too narrow, by our tests."], "structure": {"cell": {"a": 5.63, "c": 10.083}, "sites": [["Be", "2a", 0, 0, 0], ["In", "4d", 0, 0.5, 0.25], ["S", "8i", 0.2306, 0.2306, 0.1046]], "relaxed_in": "r²SCAN", "starting_structure": "a calculated one, made by putting other elements into a structure from the Materials Project or the Crystallography Open Database and relaxing it with the learned potential PET-OMat"}, "values": {"conductivity_W_per_m_K": 11, "conductivity_by_axis_W_per_m_K": {"a": 11, "b": 11, "c": 11}, "isotopically_pure_conductivity_W_per_m_K": 11, "conductivity_in_100_nm_grains_W_per_m_K": 4.2, "conductivity_by_axis_within_one_100_nm_grain_W_per_m_K": {"a": 4.3, "b": 4.3, "c": 4.1}, "frequency_below_which_heat_is_carried_in_100_nm_grains_cm-1": {"50%": 54, "90%": 93}, "percent_of_heat_by_the_lowest_three_branches_in_100_nm_grains": 78, "lattice_thermal_diffusivity_mm2_per_s": 7.1, "isochoric_heat_capacity_MJ_per_m3_K": 1.57, "heat_carriers": {"median_free_path_nm": 210, "median_speed_km_per_s": 2.6, "median_lifetime_ps": 71, "percent_of_heat_capacity_that_carries_half_the_heat": 0.53}, "frequency_below_which_heat_is_carried_cm-1": {"50%": 34, "90%": 74}, "percent_of_heat_by_frequency_cm-1": {"0 to 20": 20, "20 to 30": 17, "30 to 40": 19, "40 to 50": 15, "50 to 60": 11, "60 to 70": 6, "70 to 80": 4, "80 to 90": 4, "over 90": 5}, "percent_of_heat_by_branch": {"1": 32, "2": 29, "3": 29, "4": 6, "5": 1, "6": 1, "7 to 21": 2}, "modes_that_carry_the_most_heat": [{"branch": 3, "at": "q = (1/11, 0, 0)", "equivalent_wavevectors": 4, "frequency_cm-1": 23, "speed_km_per_s": 4.2, "lifetime_ps": 280, "percent_of_heat": 5.2}, {"branch": 3, "at": "q = (1/11, 0, 1/7)", "equivalent_wavevectors": 8, "frequency_cm-1": 34, "speed_km_per_s": 4.5, "lifetime_ps": 130, "percent_of_heat": 4.5}, {"branch": 2, "at": "q = (1/11, 0, 0)", "equivalent_wavevectors": 4, "frequency_cm-1": 16, "speed_km_per_s": 2.9, "lifetime_ps": 390, "percent_of_heat": 3.6}, {"branch": 1, "at": "q = (1/11, 0, 0)", "equivalent_wavevectors": 4, "frequency_cm-1": 14, "speed_km_per_s": 2.6, "lifetime_ps": 440, "percent_of_heat": 3.1}, {"branch": 3, "at": "q = (1/11, 1/11, 0)", "equivalent_wavevectors": 4, "frequency_cm-1": 34, "speed_km_per_s": 4.4, "lifetime_ps": 180, "percent_of_heat": 3.1}, {"branch": 3, "at": "q = (0, 0, 1/7)", "equivalent_wavevectors": 2, "frequency_cm-1": 19, "speed_km_per_s": 4.0, "lifetime_ps": 410, "percent_of_heat": 3.0}, {"branch": 1, "at": "q = (1/11, 1/11, 1/7)", "equivalent_wavevectors": 8, "frequency_cm-1": 19, "speed_km_per_s": 2.6, "lifetime_ps": 250, "percent_of_heat": 2.8}, {"branch": 1, "at": "q = (1/11, 0, 1/7)", "equivalent_wavevectors": 8, "frequency_cm-1": 13, "speed_km_per_s": 2.0, "lifetime_ps": 370, "percent_of_heat": 2.5}], "heat_capacity_weighted_anharmonic_linewidth_percent_of_frequency": 1.2, "cubic_forces_at_classical_thermal_displacements_percent_of_harmonic": 18, "four_phonon_percent_of_heat_carrying_phonons_scattering": 8, "tunnelling_percent_of_conductivity": 1}, "ground_state": {"method": "r²SCAN", "program": "dft", "energy_above_hull_meV_per_atom": 19, "magnetic_order": "none"}, "notes_on_the_results": {"notes": ["The conductivity would be 8% higher without four-phonon scattering, and 1% lower in the relaxation-time approximation.", "Our own correction for the longest sound waves, which phono3py's mesh samples poorly, gives 15% of the conductivity.", "By the fitted force constants, the lowest optical mode at Γ is 82 cm⁻¹, moving the atoms mostly along c, with 90% of its kinetic energy on In; and the lowest mode of the waves that double the cell, at q = (1/2, 0, 1/2), is 51 cm⁻¹, moving the atoms mostly along c, with 70% of its kinetic energy on In and 28% on S. A mode can be low because its atoms are heavy, so these shares needn't show which atom is held most loosely.", "A separate calculation of its harmonic spectrum, by frozen waves, found no imaginary mode at its own wavevectors."]}, "run_times": {"this_property": ["Drawing of randomly displaced supercells: 1 s on 4 vCPUs (Intel Xeon).", "r²SCAN single point, 128 runs: from 6 s (21 atoms, 12 k-points) to 56 s (35 atoms, 9 k-points) on 4 vCPUs, summing to 40 min.", "r²SCAN single point, 24 runs: from 5 s to 22 s (both of those: 35 atoms, 12 k-points) on 16 vCPUs, summing to 4.3 min.", "r²SCAN DFPT permittivity and Born charges with their ground state (7 atoms, 5×5×5 k-mesh, further k-points of its own for the field's response): 40 s on 4 vCPUs (Intel Xeon).", "phono3py and FourPhonon, phonon Boltzmann transport with three-phonon scattering and randomly sampled four-phonon processes, after a fit of force constants to given forces (7 atoms, 1,694 three-phonon q-points): 3.9 min on 16 vCPUs (AMD EPYC).", "Together these used 4.8 vCPU-hours."]}}